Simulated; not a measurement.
{"property": "adsorption energy", "adsorbate": "EtSH", "adsorbate_name": "ethanethiol", "adsorbate_formula": "C2H6S", "surface": "Mo(110), with half a layer of O in threefold hollows (2×1)", "series": ["Adsorption of H2S and the thiols, RSH, on Mo(110), with half a layer of O in threefold hollows (2×1), changing the group R", "Adsorption of ethyl compounds, EtX, on Mo(110), with half a layer of O in threefold hollows (2×1), changing the head group X", "Adsorption of EtSH on metals with adsorbed O, changing the metal, with its usual cover of O", "Adsorption of EtSH on the metals, nitrides and oxides that meet in selective deposition, changing the surface"], "definition": "The energy of the slab with one adsorbate, less those of the relaxed clean slab and the free adsorbate, so that a negative one means binding. It has no zero-point, thermal or spin–orbit term.", "method": "Plane-wave PAW DFT, with a dipole correction and Gaussian smearing of 0.2 eV, extrapolated to none. r²SCAN+rVV10 relaxed the slabs at a cutoff of 570 eV with a Γ-centred 3×3 mesh. rev-vdW-DF2 and vdW-DF2 each relaxed the lowest structure and its references again, with no search of its own (so a looser form may be lower in it) and with the slab scaled to its own lattice, at 510 eV (570 for vdW-DF2). The free adsorbate is in a box, at Γ with 0.01 eV of smearing, relaxed from a conformer that the learned potential OrbMol chose. The DFT code's cutoffs are the middle of a smooth edge, and its single points have its search for lower electronic states. The slab's runs have no spin.", "slab": "The slab was cut from the bulk crystal, with 4 atomic layers. The lowest 2 are held at the bulk's places. Its cell has 64 Mo and 8 O, and one adsorbate on one side, which is 0.89 per nm².", "search": "The learned potential PET-MAD with D3 and another learned potential proposed poses from 240 starts and 72 further moves. DFT took a few steps in 10 trials, and went on to relax 5. The search was for the whole molecule, and didn't look for its reactions, whose products may lie much lower. Starts were put in contact, so a barrier may lie between the gas and a structure here.", "known_errors": "This sort of face wasn't checked against measurements. On others r²SCAN+rVV10 mostly bound small adsorbates too strongly, with mean errors of 23% for atoms, radicals and CO on bare metals, 31% for other molecules there and 41% on bare conducting compounds. Against the RPA on its own structures, on Cu, Ru, Mo and TiN, r²SCAN+rVV10 bound molecules more strongly by 0.42 eV on average (44%, in 38 cases), and atoms and radicals by 0.45 eV (12%, in 17). rev-vdW-DF2 did so by 21% and 13%. In 70 random cases, two searches that were at least as thorough as this one differed by over 0.05 eV in five (by up to 1.2 eV, or about 50%), and in a sixth only one of them found a minimum with the molecule whole. So a lower structure is missed in a few per cent or more. In 25 cases, 1.3 to 2 times the area moved the energy by 0.02 eV on average (1%), and 0.19 at most. On ten metallic faces two more held layers moved CO's and O's energies by 0.06 eV on average (2%), and by 0.13 at most.", "notes": ["The pattern of O is borrowed from W(110)."], "adsorption_energy_eV": {"r²SCAN+rVV10": -1.23, "rev-vdW-DF2": -1.11, "vdW-DF2": -0.79}, "agreement": "The 3 functionals agree on the sign. They span 0.44 eV, or 36% of r²SCAN+rVV10's value.", "lower_product_from_another_start": {"about": "So in r²SCAN+rVV10 the whole adsorbate is at best metastable. The barrier to this wasn't calculated and may be high, and other products may lie lower.", "binding": "It is split into C2H5S (bonded to the surface's Mo) and H (bonded to the surface's Mo). Within the adsorbate 1 S–H bond opened.", "energy_from_the_same_zero_eV": {"r²SCAN+rVV10": -2.38, "rev-vdW-DF2": -2.18, "vdW-DF2": -1.42}}, "log10_of_the_desorption_rate_per_s": {"about": "Only an estimate, which takes the binding energy for the barrier. Its prefactor of 1e16 per second is assumed, and could be off by two or three powers of ten. Each 0.1 eV of error in the energy is about another, and r²SCAN+rVV10 mostly binds too strongly, so the true rate is probably higher, and may lie outside the range. A reaction may come first.", "150 °C": {"r²SCAN+rVV10": 1, "range_over_the_functionals": [1, 7]}, "300 °C": {"r²SCAN+rVV10": 5, "range_over_the_functionals": [5, 9]}}, "in_r²SCAN+rVV10": {"geometry": {"about": "A bond here is a distance within 0.4 Å of the sum of two covalent radii, or 0.3 Å with H.", "binding": "Its S is bonded to 2 Mo of the surface.", "bonds_to_the_surface": {"adsorbate S (which had bonds to 1 C and 1 H) to surface Mo (which had 1 O among its neighbours)": {"ang": [2.45], "bond_index_ICOBI": [0.39]}, "adsorbate S (which had bonds to 1 C and 1 H) to surface Mo (which had 2 O among its neighbours)": {"ang": [2.47], "bond_index_ICOBI": [0.39]}}, "height_of_its_lowest_S_over_the_outermost_O_ang": 1.01, "its_most_changed_bonds_free_and_adsorbed_ang": {"S–H": [[1.343, 1.359]]}, "angles_free_and_adsorbed_deg": {"at its bonded S": [[96.6], [99.5]]}, "largest_move_in_the_slab_but_for_H_ang": {"O": 0.15}, "shortest_distance_to_its_periodic_images_ang": 7.51}, "parts_of_the_energy_eV": {"straining_the_slab": 0.22, "straining_the_adsorbate": 0.04, "joining_the_two_in_those_shapes": -1.49}, "rVV10's_term_within_the_whole_eV": -0.41, "bader_charges_e": {"net_on_the_adsorbate's_atoms": 0.04, "at_its_closest_bonds_before_and_after": {"surface Mo (which had 1 O among its neighbours)": [0.37, 0.5], "adsorbate S (which had bonds to 1 C and 1 H)": [0.0, -0.15], "surface Mo (which had 2 O among its neighbours)": [0.62, 0.73]}}, "dipole_of_the_free_adsorbate_debye": 1.72, "work_function_clean_and_covered_eV": [5.17, 4.05], "d_band_centre_of_the_clean_site_from_the_fermi_level_eV": {"Mo": -0.37}, "other_relaxed_structures": [{"binding": "Its S is bonded to 1 Mo of the surface. It donates 1 hydrogen bond.", "closest_bonds": ["adsorbate S (which had bonds to 1 C and 1 H) to surface Mo (which had 1 O among its neighbours), 2.57 Å"], "energy_from_the_same_zero_eV": -1.23}, {"binding": "Its S is bonded to 1 Mo of the surface.", "closest_bonds": ["adsorbate S (which had bonds to 1 C and 1 H) to surface Mo (which had 1 O among its neighbours), 2.58 Å"], "energy_from_the_same_zero_eV": -1.22}], "structure": {"about": "In Å, from the slab's nearest atom, with z along the outward normal.", "cell_ang": [[10.891, 0.0, 0.0], [-3.63, 10.268, 0.0], [0.0, 0.0, 29.0]], "adsorbate": ["C -3.03 -1.72 2.89", "C -1.68 -1.99 2.26", "S -1.74 -3.32 1.01", "H -2.93 -0.94 3.65", "H -3.76 -1.39 2.15", "H -3.43 -2.61 3.37", "H -1.28 -1.13 1.72", "H -0.93 -2.31 2.98", "H -1.97 -4.38 1.83"], "nearest_atoms_of_the_slab": ["O 0.00 0.00 0.00", "Mo -0.49 -3.42 -1.09", "Mo -3.13 -3.46 -1.03", "O -4.64 -2.53 0.01", "O -3.71 -5.20 0.02", "Mo -1.44 -0.79 -1.22", "O 1.01 -2.52 0.03", "O -5.47 0.02 0.00", "Mo -4.05 -0.92 -1.13", "Mo -2.25 -6.07 -1.13", "O -2.75 -7.70 -0.01"]}}, "as_the_other_functionals_relaxed_it": {"rev-vdW-DF2": {"lattice_longer_by_percent": 0.1, "bond_from_its_S_to_Mo_ang": 2.45}, "vdW-DF2": {"lattice_longer_by_percent": 2.7, "binding": "Its S is bonded to 1 Mo of the surface.", "bond_from_its_S_to_Mo_ang": 2.76}}, "orbital_levels_from_the_vacuum_eV": {"about": "An empty level within 1.2 eV of the vacuum is left out.", "r²SCAN+rVV10": {"free_adsorbate": {"highest_filled": -5.78}}}, "runs_below": "They are those on the slab with its adsorbate, and any that ran out of memory. The references' had like inputs, and are left out with their warnings. The first steps were stopped after six on purpose, which the DFT code can call a failure.", "run_times": ["relaxations with a learned potential, and not DFT, 2 runs (81 atoms): 2 to 28 s each on one shared H100.", "anneals by molecular dynamics, and relaxations with a learned potential, and not DFT (81 atoms): 49 s on one shared H100.", "search for poses with the learned potential PET-MAD-S 1.6.0 and D3 (81 atoms): 747 s on 16 vCPUs (AMD EPYC).", "r²SCAN+rVV10 first steps from several poses in the DFT code, 3 runs (81 atoms): 808 to 2,144 s each on 8 vCPUs (AMD EPYC).", "r²SCAN+rVV10 relaxation, 5 runs (81 atoms): 166 to 1,860 s each on 8 vCPUs (AMD EPYC, Intel Xeon).", "r²SCAN+rVV10 single point, 6 runs (81 atoms): 168 to 310 s each on 16 vCPUs (AMD EPYC).", "run in the DFT code that needed more memory, 3 runs: 87 to 353 s each on 8 vCPUs (AMD EPYC).", "rev-vdW-DF2 relaxation, 2 runs (81 atoms): 586 to 602 s each on 8 vCPUs (AMD EPYC).", "rev-vdW-DF2 single point, 2 runs (81 atoms): 50 to 53 s each on 16 vCPUs (AMD EPYC).", "vdW-DF2 relaxation, 2 runs (81 atoms): 488 to 618 s each on 16 vCPUs (AMD EPYC).", "vdW-DF2 single point, 2 runs (81 atoms): 68 to 95 s each on 16 vCPUs (AMD EPYC)."]}